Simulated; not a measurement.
{"guest": "Hf", "face": "δ-Ni₂Si(100)", "about": "Hf in place of Ni, from the face inwards. That bears on whether it gathers at the face of a growing film of Ni2Si, or is buried in it. The face was cut from the crystal with a = 5.02, b = 3.71, c = 7.04 Å, with Ni outermost.", "method": "Plane-wave PAW DFT in VASP 6.6.1, with its usual datasets at 450 eV. rev-vdW-DF2 made the structures, from the proposals of the learned potential PET-MAD. RPBE, BEEF-vdW and r²SCAN+rVV10 are single points on those, with all lengths scaled to each one's own lattice. The face is an ideal one, in a small cell with no other defect, and energies are electronic unless they say otherwise. The slab is Ni40Si20, 11.9 Å thick with its lowest 24 atoms held, in a cell of 0.52 nm² by 25.6 Å. Its k-mesh is 3×3 for structures and 4×5 shifted for energies, which are extrapolated from a Gaussian smearing of 0.2 eV, and have a dipole correction. The slab's runs have no spin, and each state was tested for a magnet from one start in rev-vdW-DF2. As the clean slab relaxed, an atom moved by 0.44 Å from the ideal cut. Against rev-vdW-DF2's, lengths are +1.2% in RPBE, +0.7% in BEEF-vdW, -0.9% in r²SCAN+rVV10. The guest is counted from solid Hf, and the atom that it replaces from ferromagnetic solid Ni, which needn't be in equilibrium with this compound.", "search": "One Ni atom was replaced in each of 4 of its planes, which belong to 2 unlike sublattices. Energies are compared within each. At each site, PET-MAD relaxed 32 starts up to 1.5 Å off the site, and DFT the lowest one or two that stayed within 2.4 Å of it and left the other atoms on theirs. Any structure in which whole planes of the film had slid was set aside, even if lower, since these values are for the unfaulted film. The guest may be lower between the atoms, on top of the face, or where a neighbour has filled the site, none of which is sought here, and nor is any barrier.", "known_errors": ["Our check against measurements, mostly quoted ones, had only lone atoms in pure metals, with no halogen and only two on a lattice site. It added the interstitials' zero-point energies. For the deepest H's energy against the enthalpy of solution in the bulk, in 14 cases (H), rev-vdW-DF2 was off by a mean 0.11 eV (24% of their mean size), and by 21% in the changes between them, which met our mark. The first figure is 42% in RPBE, 52% in BEEF-vdW and 23% in r²SCAN+rVV10. For the face's state against the deepest, beside the enthalpy of segregation, in 15 cases (C, S, Si and H), rev-vdW-DF2 was off by a mean 0.29 eV (23% of their mean size), and by 56% in the changes between them, which missed our mark. The first figure is 25% in RPBE, 25% in BEEF-vdW and 30% in r²SCAN+rVV10. Those on a lattice site were off by 0.70 eV (50%) and 0.75 eV (79%), against measurements that we had marked beforehand as weak.", "In random samples, the differences between a case's states and tops moved by a mean 0.01 eV (1% of their mean size) and at most 0.10 eV, in 174 cases, with two more k-points each way in rev-vdW-DF2. Lone atoms' formation energies then moved by a mean 0.01 eV (1% of their mean size) and at most 0.14 eV, in 171 cases. The Bader charges' grid wasn't tested.", "Our DFT code, a second code with its own datasets, differed on the energies between states and tops by a mean 0.02 eV (1% of their mean size) and at most 0.14 eV, in 122 cases, and in r²SCAN+rVV10 by a mean 0.02 eV (1% of their mean size) and at most 0.15 eV, in 122 cases. It didn't repeat the formation energies.", "On lattice sites, a larger slab moved those differences in rev-vdW-DF2 by a mean 0.11 eV (13% of their mean size) and at most 0.53 eV, in 18 cases, and the formation energies by a mean 0.09 eV (5% of their mean size) and at most 0.59 eV, in 20 cases.", "Between the atoms, a larger slab moved those differences in rev-vdW-DF2 by a mean 0.08 eV (4% of their mean size) and at most 0.37 eV, in 9 cases, and the formation energies by a mean 0.05 eV (4% of their mean size) and at most 0.20 eV, in 9 cases.", "With three times the starts, on the same potential, 1 of 119 states and 1 of 15 tops were new or over 0.05 eV lower."], "sites": [{"site_under_the_outermost_atoms_Å": 0.0, "sublattice": "A", "the_guest_lies": "in the site", "formation_energy_eV": {"rev-vdW-DF2": 0.24, "RPBE": 0.29, "BEEF-vdW": 0.3, "r²SCAN+rVV10": 0.13, "range": "0.17 eV, 71% of their mean size", "signs": "agree"}, "energy_over_that_at_4.4_Å_eV": {"rev-vdW-DF2": -0.26, "RPBE": -0.16, "BEEF-vdW": -0.22, "r²SCAN+rVV10": -0.54, "range": "0.38 eV, 129% of their mean size", "signs": "agree"}, "in_rev-vdW-DF2": {"move_off_the_site_Å": 0.42, "height_over_the_clean_face's_outermost_atoms_Å": 0.4, "nearest_neighbours_Å": {"Si": [2.6, 2.64, 2.64], "Ni": [2.63, 2.64, 2.65, 2.75]}, "bader_charge_e": 1.25, "largest_move_of_a_film_atom_Å": 0.35, "it_and_its_neighbours_Å": "Hf 0.00 0.00 0.40; Si -2.13 -1.13 -0.59; Ni -1.77 1.10 -1.22; Ni -0.09 -2.08 -1.22; Si 0.21 2.28 -0.92; Si 2.01 -1.12 -0.90; Ni 2.16 1.14 -0.62; Ni 0.48 0.25 -2.29"}}, {"site_under_the_outermost_atoms_Å": 0.7, "sublattice": "B", "the_guest_lies": "in the site", "formation_energy_eV": {"rev-vdW-DF2": 0.59, "RPBE": 0.63, "BEEF-vdW": 0.67, "r²SCAN+rVV10": 0.54, "range": "0.13 eV, 21% of their mean size", "signs": "agree"}, "energy_over_that_at_3.8_Å_eV": {"rev-vdW-DF2": -0.35, "RPBE": -0.35, "BEEF-vdW": -0.31, "r²SCAN+rVV10": -0.58, "range": "0.27 eV, 68% of their mean size", "signs": "agree"}, "in_rev-vdW-DF2": {"move_off_the_site_Å": 0.66, "height_over_the_clean_face's_outermost_atoms_Å": -0.42, "nearest_neighbours_Å": {"Ni": [2.41, 2.58, 2.81, 2.86, 2.91], "Si": [2.72, 2.76, 2.76, 2.83]}, "bader_charge_e": 1.42, "largest_move_of_a_film_atom_Å": 1.13, "it_and_its_neighbours_Å": "Hf 0.00 0.00 -0.42; Ni 1.64 -0.64 -2.08; Ni -2.46 -0.62 0.01; Si -1.00 -2.46 0.18; Si 2.05 1.85 -0.45; Si -2.22 1.57 -0.94; Ni -1.97 -0.36 -2.38; Si 0.00 0.67 -3.17; Ni -0.25 2.55 -1.69; Ni 1.20 -2.64 -0.60"}}, {"site_under_the_outermost_atoms_Å": 3.8, "sublattice": "B", "the_guest_lies": "in the site", "formation_energy_eV": {"rev-vdW-DF2": 0.94, "RPBE": 0.97, "BEEF-vdW": 0.98, "r²SCAN+rVV10": 1.13, "range": "0.19 eV, 19% of their mean size", "signs": "agree"}, "in_rev-vdW-DF2": {"move_off_the_site_Å": 0.38, "height_over_the_clean_face's_outermost_atoms_Å": -3.39, "nearest_neighbours_Å": {"Si": [2.57, 2.6, 2.6, 2.76, 3.01], "Ni": [2.6, 2.6, 2.69, 2.74, 2.81, 2.81, 2.82, 2.82, 2.82]}, "bader_charge_e": 1.35, "largest_move_of_a_film_atom_Å": 0.63, "it_and_its_neighbours_Å": "Hf 0.00 0.00 -3.39; Si -2.25 -1.19 -3.71; Ni -1.77 1.53 -2.27; Ni 0.26 -2.33 -2.27; Si 0.27 2.55 -2.96; Si 2.26 -1.21 -2.96; Ni 1.91 1.01 -1.79; Ni 2.27 1.20 -4.35; Si -0.28 -0.15 -6.13; Ni 1.64 -1.17 -5.35; Ni -0.04 2.02 -5.35; Ni -2.27 0.89 -4.81; Ni -0.54 -2.38 -4.81; Ni -1.83 -0.96 -1.47; Si 0.02 0.01 -0.38"}}, {"site_under_the_outermost_atoms_Å": 4.4, "sublattice": "A", "the_guest_lies": "in the site", "formation_energy_eV": {"rev-vdW-DF2": 0.5, "RPBE": 0.45, "BEEF-vdW": 0.52, "r²SCAN+rVV10": 0.67, "range": "0.22 eV, 41% of their mean size", "signs": "agree"}, "in_rev-vdW-DF2": {"move_off_the_site_Å": 0.26, "height_over_the_clean_face's_outermost_atoms_Å": -4.14, "nearest_neighbours_Å": {"Ni": [2.58, 2.58, 2.62, 2.72, 2.77, 2.77, 2.79, 2.81], "Si": [2.63, 2.63, 2.68, 2.71, 2.71]}, "bader_charge_e": 1.41, "largest_move_of_a_film_atom_Å": 0.51, "it_and_its_neighbours_Å": "Hf 0.00 0.00 -4.14; Ni 1.70 -1.20 -2.61; Ni -0.03 2.08 -2.61; Ni -2.27 -1.20 -3.61; Si 1.40 -1.49 -5.79; Si -0.44 2.00 -5.79; Si 2.16 1.14 -3.05; Si -2.13 1.03 -2.81; Si -0.35 -2.34 -2.81; Ni -0.63 -0.33 -1.52; Ni -2.40 0.85 -5.25; Ni -0.65 -2.46 -5.25; Ni 1.56 0.82 -6.31; Ni -0.66 -0.35 -6.85"}}], "doubts": ["Some of these results are doubtful; see the notes after them."], "notes_on_the_results": {"doubts": ["The clean slab may be a magnet, as its test with spin gave no usable energy.", "The state at 3.8 Å has a whole plane of the film shifted sideways by 0.3 Å, so its energy may depend on the slab's size."]}, "run_times": ["rev-vdW-DF2 single points on a crystal at several volumes in VASP, 3 runs (1 to 12 atoms): 280 to 1,033 s each on 16 vCPUs (AMD EPYC, Intel Xeon).", "RPBE single points on a crystal at several volumes in VASP, 3 runs (1 to 12 atoms): 37 to 621 s each on 16 vCPUs (AMD EPYC).", "BEEF-vdW single points on a crystal at several volumes in VASP, 3 runs (1 to 12 atoms): 380 to 1,097 s each on 16 vCPUs (AMD EPYC).", "r²SCAN+rVV10 single points on a crystal at several volumes in VASP, 3 runs (1 to 12 atoms): 106 to 1,146 s each on 16 vCPUs (AMD EPYC, Intel Xeon).", "a search with the learned potential PET-MAD, 5 runs (60 atoms): 59 to 105 s each on 16 vCPUs (AMD EPYC).", "rev-vdW-DF2 relaxation of a slab in VASP, with the learned potential PET-MAD choosing the steps, 7 runs (60 atoms): 646 to 1,276 s each on 16 vCPUs (AMD EPYC, Intel Xeon).", "rev-vdW-DF2 single point on a slab in VASP, with Bader's charges by critic2, 5 runs (60 atoms): 460 to 883 s each on 16 vCPUs (AMD EPYC, Intel Xeon).", "RPBE, BEEF-vdW and r²SCAN+rVV10 single points on a slab in VASP, 5 runs (60 atoms): 2,767 to 4,427 s each on 16 vCPUs (AMD EPYC, Intel Xeon).", "rev-vdW-DF2 test for spin in VASP, 5 runs (60 atoms): 5,008 to 8,471 s each on 16 vCPUs (AMD EPYC, Intel Xeon)."]}